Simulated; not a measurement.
{"formula": "Ni14RuGa", "space_group": "Amm2", "property": "magnetic ground state among collinear orders", "method": {"name": "r²SCAN", "program": "dft", "known_error": "On metals of V to Ni other than oxides and halides in our tests, it told rightly whether a magnet has a net moment or is an antiferromagnet in 82 of 96, made strong magnets' net moments 14% too large on average, and gave moments to 13 of 22 that have no magnetic order. Its competing phases and elements may have used any of our builds. Put on one zero, their energies agreed within 0.13 meV per atom in nine of ten, but about one magnetic run in fifty ended in another state."}, "notes": ["The moments are spins alone, and a site's is that within a sphere whose radius is about 0.4 of its atom's shortest bond.", "A label such as Ni1 counts that element's sites, in the structure's order.", "Moments that are too large can reverse the polarisation's sign, as they do in iron.", "In our tests r²SCAN made most magnetic metals' net moments too large, a few by over half. A weak moment can be several times too large, and even a large one may not be real."], "caution": "Some of these results are doubtful; see the notes after them.", "values": {"magnetic_order": "ferromagnetic", "kind_of_order_is_decided_in_this_method": true, "net_moment_μB_per_formula_unit": 10.44, "magnetisation_T": 0.69, "site_moments_μB": {"Ni1": 0.69, "Ni2": 0.81, "Ni3": 0.79, "Ni4": 0.74, "Ni5": 0.82, "Ni6": 0.65, "Ni7": 0.73, "Ru": 0.92}, "spin_polarisation_at_fermi_level_percent": -63, "list_of_orders": [{"order": "parallel spins", "energy_meV_per_magnetic_atom": 0}, {"order": "no moments", "energy_meV_per_magnetic_atom": 73}]}, "structure": {"cell": {"a": 8.137, "b": 4.982, "c": 8.649}, "sites": [["Ni", "2a", 0, 0, 0], ["Ni", "2a", 0, 0, 0.4994], ["Ni", "4c", 0.2463, 0, 0.1659], ["Ni", "4c", 0.2476, 0, 0.6666], ["Ni", "4d", 0, 0.2498, 0.7484], ["Ni", "4e", 0.5, 0.2476, 0.0814], ["Ni", "8f", 0.2453, 0.2503, 0.4173], ["Ru", "2b", 0.5, 0, 0.3311], ["Ga", "2b", 0.5, 0, 0.8314]], "relaxed_in": "r²SCAN", "starting_structure": "a calculated one from the Alexandria database"}, "ground_state": {"method": "r²SCAN", "program": "dft", "energy_above_hull_meV_per_atom": 65}, "notes_on_the_results": {"notes": ["By their coarse meshes of k-points, the list's energies can be several meV off.", "The polarisation is averaged over about 0.1 eV, and is negative since it favours the minority spin.", "This is the lowest state found from 13 collinear starts. The list's distances and energies, per Ni or Ru atom, are from rougher runs with fewer k-points, on the structure relaxed from parallel spins. With the two compared states relaxed and with the full k-points, the best other state lies 71 meV per Ni or Ru atom higher.", "The ground state leaves out spin–orbit coupling, which is strong on Ru, and can change or remove the moments, and with them the order and any gap."]}}